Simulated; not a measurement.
{"formula": "MnGeOTe", "space_group": "P2_1/m", "property": "electric field gradients and quadrupole couplings", "method": {"name": "r²SCAN", "program": "dft", "known_error": "In our tests on 74 crystals, none a known magnet or with a U, 83 quadrupole couplings lay typically 10% from the measured ones, but small ones can be far off, and in four salts with nearly degenerate d orbitals Fe's Mössbauer splittings were mostly 1.6 to 3 times too large."}, "notes": ["The gradients are for atoms at rest. Vzz is the tensor's principal value of largest size. A coupling is the size of eQVzz/h, for the isotope's tabulated quadrupole moment Q (Stone, IAEA, INDC(NDS)-0833, 2021).", "Spin–orbit coupling is left out, which can move the gradients at and beside Te. In our tests it moved some heavy elements' by next to nothing, and Bi's in Bi₂Se₃ by over half.", "The gradients are those of the magnetic state, whose order, uneven filling of the orbitals or slight distortion can give a site a gradient or an asymmetry that the structure's symmetry forbids. Where it makes a site's atoms differ, the largest is given. An NQR line leaves out the hyperfine field of that order, which would split it.", "The remaining notes are on the crystal's structure and ground state.", "r²SCAN can choose the wrong magnetic order, or give one to a crystal that really has none."], "caution": "The crystal's structure or ground state is in some doubt; see the notes after the results.", "structure": {"cell": {"a": 4.084, "b": 3.831, "c": 9.794, "beta": 90.52}, "sites": [["Mn", "2e", 0.2202, 0.25, 0.1213], ["Ge", "2e", 0.1775, 0.25, 0.4048], ["O", "2e", 0.7887, 0.25, 0.5057], ["Te", "2e", 0.2698, 0.25, 0.8368]], "relaxed_in": "r²SCAN", "starting_structure": "a calculated one from the Open Quantum Materials Database"}, "values": {"sites": {"Mn": {"Vzz_1e21_V_per_m2": -0.88, "asymmetry": 0.23, "Vzz_axis": "at 49° to its shortest bond (to Ge)", "isotope": "55Mn", "quadrupole_coupling_size_MHz": 7.01, "highest_NQR_line_MHz": 2.08}, "Ge": {"Vzz_1e21_V_per_m2": -20.8, "asymmetry": 0.32, "isotope": "73Ge", "quadrupole_coupling_size_MHz": 98.6, "highest_NQR_line_MHz": 16.3}, "O": {"Vzz_1e21_V_per_m2": -5.17, "asymmetry": 0.13, "isotope": "17O", "quadrupole_coupling_size_MHz": 3.2, "highest_NQR_line_MHz": 0.957}, "Te": {"Vzz_1e21_V_per_m2": 5.17, "asymmetry": 0.0}}}, "ground_state": {"method": "r²SCAN", "program": "dft", "energy_above_hull_meV_per_atom": 253, "magnetic_order": "antiferromagnetic"}, "notes_on_the_results": {"notes": ["By Löwdin's projections, Mn's d orbitals hold 5.47 electrons, and dxy + dx²−y² − (dxz + dyz)/2 − dz² is −0.02, with z along the axis of Vzz. These counts move charge from anions to cations, so they compare only between sites with like neighbours, and to about 0.03 electron. A positive imbalance makes Vzz more positive, but uneven p orbitals, which aren't counted, often outweigh it.", "The remaining notes are on the crystal's structure and ground state.", "The crystal's relaxation began in space group P4/nmm with 8 atoms in the primitive cell, and didn't keep that symmetry.", "Another structure of this formula, one from OQMD in space group Pbca, lies 110 meV per atom below the crystal.", "Without a U, the gap in r²SCAN of a compound with moments on an open d shell can be several times too narrow."]}, "run_times": {"this_property": ["r²SCAN single point with electric field gradients (16 atoms, 120 k-points, spin-polarised): 13 s on 16 vCPUs (AMD EPYC).", "r²SCAN single point (16 atoms, 120 k-points, spin-polarised): 27 s on 16 vCPUs (AMD EPYC).", "Together these used 11 vCPU-minutes."]}}